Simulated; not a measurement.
{"formula": "Fe6NiPt5", "space_group": "Immm", "property": "plasma frequency and Fermi velocity", "method": {"name": "r²SCAN", "program": "The DFT code and BoltzTraP2 26.3.1", "known_error": "In our tests on 28 metals, its plasma frequencies missed the measured ones by 13% in the median and were mostly too high, most of all in the magnets Fe and FeSn, at 1.7 and 2.6 times the measured."}, "notes": ["BoltzTraP2 interpolated the bands from 4246 irreducible k-points. The sums over the Fermi surface are at 300 K, without spin–orbit coupling. The plasma frequency is Drude's, unscreened. All electrons are taken to have one mean free path λ, which isn't calculated. Correlations that make electrons heavier are left out.", "These are the figures of the magnetic order that is given, and can change much with that order.", "The remaining notes are on the crystal's structure and ground state.", "r²SCAN puts the magnetic metals Cr, Fe and Co too low in energy beside many of their compounds, so one that has been made can seem unstable, most of all where that element is among its competing phases.", "r²SCAN can give a metal moments that are too large, or that the real one lacks, and can choose the wrong order."], "structure": {"cell": {"a": 3.809, "b": 7.429, "c": 11.453}, "sites": [["Fe", "4g", 0, 0.2462, 0], ["Fe", "8l", 0, 0.2527, 0.3363], ["Ni", "2b", 0, 0.5, 0.5], ["Pt", "2c", 0.5, 0.5, 0], ["Pt", "4i", 0, 0, 0.1601], ["Pt", "4j", 0.5, 0, 0.3313]], "relaxed_in": "r²SCAN", "starting_structure": "a calculated one from the Alexandria database"}, "values": {"plasma_frequency_eV": 5.96, "rms_fermi_velocity_1e5_m_per_s": 5.39, "resistivity_times_mean_free_path_1e-16_ohm_m2": 9.27, "lowest_plasma_frequency_eV": 5.88, "highest_plasma_frequency_eV": 6.03, "resistivity_times_mean_free_path_along_best_axis_1e-16_ohm_m2": 8.68, "resistivity_times_mean_free_path_along_worst_axis_1e-16_ohm_m2": 10.4, "spin_polarisation_of_current_percent": 39}, "ground_state": {"method": "r²SCAN", "program": "dft", "energy_above_hull_meV_per_atom": 8, "magnetic_order": "ferromagnetic"}, "notes_on_the_results": {"notes": ["The plasma frequency is 6.03 eV along a, 5.95 along b and 5.88 along c, with a root mean square of 5.96.", "The resistivity times λ is 8.68 × 10⁻¹⁶ Ω m² along a, 8.89 along c and 10.4 along b, with a harmonic mean of 9.27.", "The mean plasma frequency is 4.96 eV for the majority spin and 3.30 eV for the minority spin, which add in squares. In these sums the two spins have 0.14 and 0.49 states per eV and atom, with root-mean-square velocities of 9.42 and 3.40 × 10⁵ m/s. With one relaxation time, the current's spin polarisation is 39%, in favour of the majority spin."]}, "run_times": {"this_property": ["r²SCAN single point with band energies, 31 runs (12 atoms, 540 k-points, spin-polarised): from 28 s to 56 s (both of those: bands at 160 k-points) on 16 vCPUs (AMD EPYC), summing to 23 min.", "BoltzTraP2, band interpolation and Boltzmann transport, 4 runs (12 atoms): from 22 s (16 bands, 78 irreducible k-points) to 45 s (18 bands, 1,513 irreducible k-points) on 4 vCPUs (AMD EPYC), summing to 2.1 min.", "BoltzTraP2, band interpolation and Boltzmann transport (12 atoms, 18 bands, 4,246 irreducible k-points): 1.9 min on 32 vCPUs (AMD EPYC).", "Together these used 7.3 vCPU-hours."]}}